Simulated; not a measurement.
{"formula": "TlSrIO6", "space_group": "P312", "property": "band gap", "method": {"name": "HSE06, without phonons or spin–orbit coupling, but for the values that name the coupling", "program": "dft", "known_error": "In our tests on 150 semiconductors to which it gave 1 to 4 eV, HSE06 missed the measured gap by 0.3 eV on average, and was up to about 1 eV too narrow in ionic ones."}, "notes": ["HSE06's band edges were sought on its k-mesh, at points where the ground state's bands lie at or near their edges, and where its own levels pointed to a narrower gap. So a place that symmetry doesn't fix is usually taken from those bands, and is only rough.", "The change that spin–orbit coupling makes to the gap is from HSE06 made self-consistent with it.", "In our tests on five halides of Tl or Pb, HSE06's gap with the coupling was 0.4 to 1.0 eV narrower than the measured one.", "Coordinates of k are in the reciprocal axes of the conventional cell."], "caution": "The crystal's structure or ground state is in some doubt; see the notes after the results.", "structure": {"cell": {"a": 5.529, "c": 5.213}, "sites": [["Tl", "1a", 0, 0, 0], ["Sr", "1d", "1/3", "2/3", 0.5], ["I", "1e", "2/3", "1/3", 0], ["O", "6l", 0.3821, 0.0592, 0.7906]], "relaxed_in": "r²SCAN", "starting_structure": "a calculated one from the Alexandria database"}, "values": {"band_gap_eV": 3.27, "gap_type": "indirect", "valence_top_at": "near k = (0.34, 0.32, 0.07)", "conduction_bottom_at": "Γ", "least_direct_gap_eV": 3.33, "least_direct_gap_at": "Γ", "band_gap_with_spin_orbit_eV": 3.26, "least_direct_gap_with_spin_orbit_eV": 3.32}, "ground_state": {"method": "r²SCAN", "program": "dft", "energy_above_hull_meV_per_atom": 8, "band_gap_eV": 2.2, "band_gap_with_spin_orbit_eV": 2.19, "magnetic_order": "none"}, "notes_on_the_results": {"notes": ["The remaining notes are on the crystal's structure and ground state.", "The crystal lies 8 meV per atom above another structure of this formula, one built by analogy with a form of SrInIO₆, in space group P-31c."]}, "run_times": {"this_property": ["HSE06 single point with band energies, 2 runs (9 atoms): 7 s (36 k-points, bands at 1 k-point) and 38 s (80 k-points, bands at 4 k-points) on 16 vCPUs.", "HSE06+SOC single point with band energies (9 atoms, 36 k-points, bands at 1 k-point): 1.9 min on 16 vCPUs (Intel Xeon Platinum 8259CL).", "Together these used 42 vCPU-minutes."]}}